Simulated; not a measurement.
{"title": "Selective deposition: binding and first reactions of Ta(NMe₂)₅ [pentakis(dimethylamido)tantalum] on Cu₂O(100) with 5.6 bridging OH per nm² (a model of copper's native oxide)", "notation": "A star marks what is bound to the surface. NMe₂ is dimethylamido.", "series": [{"series": "Selective deposition: Ta(NMe₂)₅ [pentakis(dimethylamido)tantalum] on each surface", "what_changes": "the surface"}, {"series": "Selective deposition: each precursor on Cu₂O(100) with 5.6 bridging OH per nm² (a model of copper's native oxide)", "what_changes": "the precursor"}], "method": {"slab": "The slab was cut from the bulk crystal, with 4 planes of Cu, and an H on each outer O of both sides, so that every Cu is Cu(I) with two bonds. The whole slab was relaxed, and its lower half then held. Three anneals of 1.5 ps from 550 K in r²SCAN+rVV10 found no lower form. For this record DFT relaxed all but the 56 held atoms of the slab's 120 (Cu₆₄H₁₆O₄₀), in a periodic cell of 11.96 by 11.96 Å at 90° (1.43 nm²) that is 32.5 Å high.", "dft": "Plane-wave PAW DFT, with a cutoff of 540 eV (around which the plane waves fade out), the Γ point alone, Gaussian smearing of 0.01 eV and a dipole correction. Each gas is one molecule in a box, at the same cutoff. Structures were converged on r²SCAN+rVV10's own forces, to 0.03 eV/Å unless a doubt says otherwise, by our optimiser, in which a learned potential only chooses the next point. Each energy is then a single point with a search for lower electronic states, magnetic ones included. The values in HSE06-D3(BJ), optB88-vdW and rev-vdW-DF2 are such single points on r²SCAN+rVV10's structures, and not those methods' own minima or saddles. ωB97M-V was run only where r²SCAN+rVV10 gives the slab a gap of over 1.2 eV in all the states concerned.", "search_for_poses": "Poses of the whole molecule were proposed by the learned potential PET-MAD-S 1.6.0 and another learned potential, from 240 starts and by brief heating. DFT relaxed 6 of the lowest. The bound state is the lowest that stayed whole, of those and of the reactions' own starts, and a lower one may exist.", "search_for_reactions": "The sorts of reaction were chosen by rule, from the molecule's groups and the face's sites. Each was searched with the potential PET-MAD (PET-MAD-S 1.6, learned from r²SCAN without spin), with D3(BJ) added, from many docked starts at a few sites of each kind and from the lowest poses, by climbing from half-made bonds and by driving them. A second search with a learned potential proposed further paths. DFT followed the likeliest paths of the likeliest sorts, going by their tops and by how firmly their products are held. A product is its own path's, and a lower one may lie at another site. A saddle has a negative curvature in DFT, and was followed down on both sides. No barrier was searched for between the gas, the bound state and a path's own start. A lower path, or another reaction altogether, may exist.", "warnings": "The optimiser's points go through the program's interface for dynamics, which can warn of a trajectory's energy whenever the search jumps to an unrelated structure. A real change of electronic state at a given structure shows against its single point, and is then listed as a doubt.", "states": "All of these are r²SCAN+rVV10's, unless a key names another method. An atom's number is its place in the cell, and a bonded neighbour is any atom within about 1.3 times the sum of the covalent radii, which at a saddle can be a mere contact. Energies count from the surface before the step, with any arriving gas far away. An imaginary wavenumber is from DFT's curvature along a direction that the optimiser's model gave, so its size is a lower limit. A slab's gap and edges are those of the whole thin slab at its k-points, surface states and underside included, so they aren't the material's own. Where a molecule has no bound empty level, its LUMO is a state of its box. The dipole is the whole cell's, and is positive where its positive end is on top. Lists of vibrations hold the other atoms still, and so can give a smaller imaginary one. Positions are those of the molecule and the atoms that hold it, with the vacuum along +z."}, "known_errors": ["This method's transition states missed our check against measurements: r²SCAN+rVV10 put 18 of 19, mostly of small molecules on silicon and metals, lower against the gas than experiments do, and was off by 0.38 eV on average (76% of their mean size, or 3.7 decades in a rate at 250 °C), and rev-vdW-DF2 by 0.30 eV (59%). A second check judged r²SCAN+rVV10's mean errors by pass marks that we fixed beforehand. Its measurements are mostly of small molecules, and its desorptions mostly of weakly bound ones, near 200 K. The 55 free-energy barriers to desorption from metals were 22% off, mostly too high, which passes, but is no better than guessing one value for all (rev-vdW-DF2 was 30% off, mostly too low, and misses). Without Au and Ag r²SCAN+rVV10's error is 32%, which would miss. The 31 on bare oxides and graphite were 18% off, which passes (rev-vdW-DF2 was 29% off, and misses). The 20 prefactors of desorption were 1.5 decades off, mostly too high, which only just passes, but is no better than guessing one value for all. The 16 free-energy barriers to a first reaction on metals were 26% off, mostly too low, which misses (rev-vdW-DF2 was 26% off, mostly too low, and misses). The 14 free-energy barriers to a layer's decomposition on metals were 51% off, mostly too high, which misses, and is no better than guessing one value for all (rev-vdW-DF2 was 50% off, and misses). The worst was four times too high, in a perfect layer that left its fragments no free site, and 3 more layers gave no value. The 10 chances that a precursor reacts at a collision were 4.2 decades off, too high in 8, which misses, and is no better than guessing one value for all (rev-vdW-DF2 was 4.0 decades off, too high in 8, and misses). About half of those references are our estimates from the dose that saturates a face, whereas the calculation is for its best site. The 12 chances that H₂ or CH₄ reacts at a collision with a metal were 1.6 decades off, too high in 12, which passes (rev-vdW-DF2 was 1.0 decades off, too high in 10, and passes). The 43 full layers' densities were 27% off, which misses. On metals the outcome was right for 42 of 43 molecules that react on heating, and 18 of 27 that leave whole, which misses. Another 5 of its slowest cases hadn't ended. No rate was checked for a precursor of Mo, Ru or Hf, on a native oxide, or for any precursor on a layer.", "In r²SCAN+rVV10, 39 bound states moved by 0.02 eV on average (1% of the binding), and by 0.2 eV at most. The tops of 34 fastest reactions moved by 0.11 eV (11% of the barrier): four were lower by 0.1 to 0.5 eV, and three were higher, the worst by 0.8 and 1.2 eV. Once a slower reaction's top fell by 0.5 eV, which made it the fastest. Both searches share their potentials and their rules for sites, so they can miss the same path.", "Outside the rates, energies are electronic ones, extrapolated to no smearing, with no zero-point, thermal or entropy terms and no spin–orbit coupling. They hold for this slab and coverage, and the slab's size wasn't varied for this case.", "The face is one ideal slab, without steps, defects or impurities other than any that its description names, and it carries one such molecule in each cell.", "These are calculated steps on ideal slabs, and no forecast of whether or where a film grows, even where the methods agree. A rule that we built on such steps called 22 of 50 published cases of selective deposition rightly (44%), where always saying “no selectivity” gets 25."], "doubts": ["A real native oxide is disordered, can have Cu(II) at its top, and has the metal beneath it. This slab has none of those, and no Cu that lacks a bond."], "binding": {"value": {"quantity": "adsorption energy, which is negative where it binds. With its sign turned it's the barrier to desorption, if none lies in the way of adsorption", "eV": {"r²SCAN+rVV10": -1.23, "HSE06-D3(BJ)": -1.31, "optB88-vdW": -1.22, "rev-vdW-DF2": -0.85}, "agreement": "The slab's 4 methods with dispersion agree on the sign, and span 0.46 eV, or 37% of r²SCAN+rVV10's value."}, "relaxed_poses_above_the_lowest_in_r²SCAN+rVV10_eV": "0.00, 0.00, 0.00, 0.02, 0.02, 0.09. These are the relaxations' own energies, before any search for a lower magnetic state.", "held_by": "no bond or hydrogen bond, going by distances", "shortest_distances_Å": {"its H to the face's Cu": 2.54}, "states": {"the surface alone": {"bonded_neighbours_Å": {"Cu85": "O78 1.84, O101 1.85", "O102": "H118 0.97, Cu86 1.85, Cu94 1.85"}, "bader_charges_e": {"Cu85": 0.59, "O102": -1.16}, "gap_eV": {"r²SCAN+rVV10": 1.15, "HSE06-D3(BJ)": 2.39}, "band_edges_from_the_vacuum_eV": {"r²SCAN+rVV10": {"highest_filled": -4.16, "lowest_empty": -3.0}, "HSE06-D3(BJ)": {"highest_filled": -4.9, "lowest_empty": -2.51}}, "dipole_e_Å": 0.01}, "the free molecule": {"bonded_neighbours_Å": {"Ta121": "N150 1.98, N159 2.03, N123 2.03, N132 2.04, N141 2.04", "H145": "C140 1.10"}, "bader_charges_e": {"Ta121": 2.64, "H145": -0.03}, "homo_lumo_gap_eV": {"r²SCAN+rVV10": 3.62, "HSE06-D3(BJ)": 4.46}}, "the bound molecule": {"bonded_neighbours_Å": {"Cu85": "O78 1.84, O101 1.85", "O102": "H118 0.97, Cu86 1.86, Cu94 1.86", "Ta121": "N150 1.98, N123 2.04, N132 2.04, N141 2.04, N159 2.05", "H145": "C140 1.11"}, "bader_charges_e": {"Cu85": 0.59, "O102": -1.16, "Ta121": 2.66, "H145": -0.04, "sum over the atoms from the gas": -0.01}, "gap_eV": {"r²SCAN+rVV10": 1.15, "HSE06-D3(BJ)": 2.4}, "dipole_e_Å": 0.23}}, "vibrations": {"method": "r²SCAN+rVV10, harmonic, with imaginary wavenumbers written as negative", "moving_atoms": "C10H30N5Ta", "zero_point_energy_less_the_reactants_eV": 0.0, "wavenumbers_per_cm": [3115, 3115, 3113, 3110, 3101, 3093, 3091, 3087, 3082, 3052, 2991, 2986, 2982, 2972, 2966, 2961, 2951, 2947, 2944, 2943, 2936, 2933, 2931, 2929, 2921, 2902, 2898, 2885, 2856, 2822, 1507, 1505, 1503, 1502, 1493, 1489, 1489, 1485, 1481, 1481, 1480, 1477, 1473, 1471, 1467, 1464, 1463, 1460, 1458, 1452, 1450, 1443, 1439, 1437, 1434, 1423, 1416, 1410, 1407, 1404, 1280, 1273, 1263, 1257, 1256, 1179, 1169, 1168, 1159, 1155, 1152, 1149, 1146, 1145, 1137, 1101, 1100, 1094, 1091, 1087, 1076, 1072, 1067, 1062, 1061, 1002, 978, 969, 963, 959, 551, 541, 526, 525, 522, 380, 372, 366, 356, 338, 334, 324, 316, 312, 304, 286, 284, 275, 264, 258, 246, 243, 239, 235, 230, 227, 226, 216, 210, 186, 172, 166, 154, 144, 134, 122, 121, 111, 107, 95, 89, 58, 55, 51, 42, 26, 24, 23]}, "positions_Å": "O78 9.00 8.97 12.97; Cu85 8.93 7.36 13.87; Cu86 12.08 10.36 13.89; Cu94 12.09 7.60 13.87; O101 8.82 5.93 15.04; O102 12.20 8.98 15.13; H118 13.10 8.99 15.49; Ta121 12.02 8.97 18.38; C122 13.48 6.29 18.57; N123 12.46 7.05 17.87; C124 11.90 6.25 16.80; H125 14.25 5.92 17.89; H126 13.97 6.90 19.33; H127 13.04 5.42 19.07; H128 11.15 6.84 16.27; H129 11.45 5.32 17.17; H130 12.67 5.96 16.07; C131 14.57 10.63 18.49; N132 13.98 9.41 17.97; C133 14.92 8.74 17.10; H134 15.47 10.39 19.08; H135 13.87 11.16 19.13; H136 14.89 11.30 17.68; H137 14.50 7.83 16.68; H138 15.85 8.48 17.63; H139 15.24 9.40 16.26; C140 9.23 9.17 16.96; N141 10.08 8.54 17.94; C142 9.43 7.35 18.47; H143 9.76 9.99 16.47; H144 8.30 9.56 17.40; H145 8.94 8.46 16.16; H146 8.53 7.63 19.05; H147 10.10 6.81 19.13; H148 9.09 6.67 17.68; C149 13.21 8.92 21.19; N150 12.02 8.95 20.36; C151 10.83 8.98 21.19; H152 14.11 8.92 20.58; H153 13.22 8.02 21.83; H154 13.25 9.80 21.86; H155 10.81 9.87 21.83; H156 9.93 8.99 20.57; H157 10.78 8.10 21.84; C158 12.12 11.74 16.86; N159 11.58 10.91 17.90; C160 10.50 11.60 18.57; H161 13.00 11.30 16.40; H162 11.39 11.92 16.04; H163 12.39 12.74 17.24; H164 10.86 12.52 19.05; H165 9.69 11.90 17.88; H166 10.04 10.97 19.34"}, "reactions": [{"sort": "exchange of its NMe₂ with the face's O–H", "equation": "O–H* + Ta(NMe₂)₅ → O–Ta(NMe₂)₄* + HNMe₂", "reacting_bonds": {"where_the_path's_search_began": "at an OH bonded to two Cu, with that group's own hydrogen", "bonds_to_form": ["H113–N123", "Ta121–O97"], "bonds_to_break": ["O97–H113"], "bonds_free_to_break_or_stay": ["Ta121–N123"]}, "outcome": "One saddle was found on the path. The product has a lower form, which a learned potential found and DFT relaxed, and the way to it wasn't calculated.", "values": [{"quantity": "barrier, from the bound molecule to the highest saddle", "eV": {"r²SCAN+rVV10": 0.26, "HSE06-D3(BJ)": 0.36, "optB88-vdW": 0.35, "rev-vdW-DF2": 0.34}, "agreement": "The slab's 4 methods with dispersion span 0.10 eV, or 38% of r²SCAN+rVV10's value."}, {"quantity": "energy of the highest saddle, from the reactants apart", "eV": {"r²SCAN+rVV10": -0.97, "HSE06-D3(BJ)": -0.95, "optB88-vdW": -0.87, "rev-vdW-DF2": -0.5}, "agreement": "The slab's 4 methods with dispersion agree on the sign, and span 0.47 eV, or 48% of r²SCAN+rVV10's value."}, {"quantity": "reaction energy with all the products on the surface, from the reactants apart", "eV": {"r²SCAN+rVV10": -2.12, "HSE06-D3(BJ)": -2.08, "optB88-vdW": -1.99, "rev-vdW-DF2": -1.57}, "agreement": "The slab's 4 methods with dispersion agree on the sign, and span 0.55 eV, or 26% of r²SCAN+rVV10's value."}, {"quantity": "reaction energy with the by-product in the gas, from the reactants apart", "eV": {"r²SCAN+rVV10": -1.19, "HSE06-D3(BJ)": -1.3, "optB88-vdW": -1.07, "rev-vdW-DF2": -0.81}, "agreement": "The slab's 4 methods with dispersion agree on the sign, and span 0.49 eV, or 41% of r²SCAN+rVV10's value."}, {"quantity": "the same, with the product in its settled form", "eV": {"r²SCAN+rVV10": -1.71, "HSE06-D3(BJ)": -1.94, "optB88-vdW": -1.64, "rev-vdW-DF2": -1.34}, "agreement": "The slab's 4 methods with dispersion agree on the sign, and span 0.60 eV, or 35% of r²SCAN+rVV10's value."}, {"quantity": "desorption energy of the by-product, which includes the surface's relaxation afterwards, with no barrier searched for", "eV": {"r²SCAN+rVV10": 0.93, "HSE06-D3(BJ)": 0.78, "optB88-vdW": 0.92, "rev-vdW-DF2": 0.76}, "agreement": "The slab's 4 methods with dispersion agree on the sign, and span 0.17 eV, or 18% of r²SCAN+rVV10's value."}], "states": [{"state": "the path's start", "is": "a minimum", "energy_eV": -1.2, "lengths_Å": {"H113–N123": 2.52, "Ta121–O97": 3.33, "O97–H113": 0.97, "Ta121–N123": 2.05}, "bonded_neighbours_Å": {"O97": "H113 0.97, Cu81 1.85, Cu89 1.85", "H113": "O97 0.97", "Ta121": "N150 1.98, N132 2.03, N141 2.04, N159 2.04, N123 2.05", "N123": "C124 1.44, C122 1.45, Ta121 2.05"}, "bader_charges_e": {"O97": -1.17, "H113": 0.58, "Ta121": 2.66, "N123": -1.23, "sum over the atoms from the gas": -0.01}, "gap_eV": {"r²SCAN+rVV10": 1.15, "HSE06-D3(BJ)": 2.4}, "dipole_e_Å": 0.18}, {"state": "the saddle", "is": "a saddle", "energy_eV": -0.97, "lengths_Å": {"H113–N123": 1.44, "Ta121–O97": 2.41, "O97–H113": 1.13, "Ta121–N123": 2.21}, "angles_deg": {"O97–H113–N123": 147, "Ta121–N123–H113": 76, "H113–O97–Ta121": 72, "N123–Ta121–O97": 64}, "imaginary_wavenumber_per_cm": 591, "bonded_neighbours_Å": {"O97": "H113 1.13, Cu89 1.87, Cu81 1.87, Ta121 2.41", "H113": "O97 1.13", "Ta121": "N150 1.99, N159 2.04, N141 2.05, N132 2.05, N123 2.21, O97 2.41", "N123": "C122 1.46, C124 1.46, Ta121 2.21"}, "bader_charges_e": {"O97": -1.23, "H113": 0.56, "Ta121": 2.71, "N123": -1.23}, "gap_eV": {"r²SCAN+rVV10": 1.15, "HSE06-D3(BJ)": 2.39}, "dipole_e_Å": 0.27}, {"state": "the path's end", "is": "a minimum", "energy_eV": -2.12, "lengths_Å": {"H113–N123": 1.02, "Ta121–O97": 2.03, "O97–H113": 2.47, "Ta121–N123": 2.43}, "bonded_neighbours_Å": {"O97": "Cu81 1.84, Cu89 1.84, Ta121 2.03", "H113": "N123 1.02", "Ta121": "N159 2.03, N141 2.05, N132 2.06, N150 2.06, N123 2.43, O97 2.03", "N123": "H113 1.02, C122 1.47, C124 1.47, Ta121 2.43"}, "bader_charges_e": {"O97": -1.21, "H113": 0.38, "Ta121": 2.76, "N123": -1.09}, "gap_eV": {"r²SCAN+rVV10": 1.15, "HSE06-D3(BJ)": 2.35}, "dipole_e_Å": 0.08}, {"state": "the surface after the step", "is": "a minimum", "lengths_Å": {"Ta121–O97": 1.95}, "bonded_neighbours_Å": {"O97": "Cu89 1.84, Cu81 1.85, Ta121 1.95", "Ta121": "O97 1.95, N159 2.00, N150 2.02, N141 2.05, N132 2.05"}, "bader_charges_e": {"O97": -1.21, "Ta121": 2.7}, "gap_eV": {"r²SCAN+rVV10": 1.15, "HSE06-D3(BJ)": 2.39}, "band_edges_from_the_vacuum_eV": {"r²SCAN+rVV10": {"highest_filled": -3.97, "lowest_empty": -2.82}, "HSE06-D3(BJ)": {"highest_filled": -4.76, "lowest_empty": -2.37}}, "dipole_e_Å": 0.16}, {"state": "the leaving gas", "is": "a molecule of C₂H₇N", "lengths_Å": {"H113–N123": 1.01}, "bonded_neighbours_Å": {"H113": "N123 1.01", "N123": "H113 1.01, C122 1.45, C124 1.45"}, "bader_charges_e": {"H113": 0.34, "N123": -1.03}, "homo_lumo_gap_eV": {"r²SCAN+rVV10": 5.15, "HSE06-D3(BJ)": 5.6}}, {"state": "the settled product", "bonded_neighbours_Å": {"O97": "Cu81 1.84, Cu89 1.84, Ta121 1.90", "Ta121": "O97 1.90, N150 2.03, N141 2.03, N159 2.05, N132 2.05"}, "bader_charges_e": {"O97": -1.21, "Ta121": 2.69}, "gap_eV": {"r²SCAN+rVV10": 1.15, "HSE06-D3(BJ)": 2.4}, "dipole_e_Å": 0.14}], "vibrations_at_its_top": {"method": "r²SCAN+rVV10, harmonic, with imaginary wavenumbers written as negative", "moving_atoms": "C10H31N5OTa", "zero_point_energy_less_the_reactants_eV": -0.04, "wavenumbers_per_cm": [3146, 3137, 3132, 3130, 3127, 3107, 3106, 3088, 3083, 3034, 2993, 2986, 2984, 2983, 2977, 2976, 2965, 2954, 2953, 2946, 2944, 2942, 2940, 2938, 2937, 2930, 2911, 2909, 2906, 2824, 1640, 1514, 1510, 1504, 1504, 1503, 1501, 1493, 1488, 1485, 1484, 1483, 1483, 1478, 1477, 1474, 1472, 1467, 1464, 1461, 1458, 1456, 1447, 1443, 1436, 1433, 1424, 1419, 1414, 1409, 1399, 1369, 1275, 1266, 1258, 1256, 1252, 1171, 1165, 1158, 1155, 1151, 1149, 1148, 1145, 1141, 1135, 1107, 1099, 1097, 1088, 1087, 1072, 1070, 1067, 1064, 1061, 1001, 975, 972, 963, 956, 691, 551, 539, 530, 525, 520, 455, 409, 398, 388, 375, 368, 349, 333, 328, 320, 319, 311, 302, 297, 283, 279, 275, 263, 260, 255, 246, 243, 239, 235, 229, 223, 200, 191, 183, 177, 170, 153, 150, 131, 128, 122, 106, 102, 79, 72, 63, 53, 39, 32, 28, -597]}, "positions_Å": {"the saddle": "Cu81 3.11 7.26 14.07; Cu89 3.25 4.69 14.11; O97 3.37 6.01 15.43; H113 4.31 6.29 15.97; Ta121 2.95 5.89 17.80; C122 5.73 7.50 17.76; N123 5.03 6.35 17.22; C124 6.01 5.27 17.08; H125 6.63 7.73 17.17; H126 5.10 8.39 17.78; H127 6.08 7.30 18.78; H128 5.55 4.39 16.65; H129 6.44 5.00 18.06; H130 6.85 5.59 16.44; C131 1.52 8.46 18.50; N132 2.54 7.89 17.63; C133 2.96 8.90 16.68; H134 1.93 9.29 19.09; H135 1.12 7.71 19.18; H136 0.68 8.86 17.91; H137 3.78 8.56 16.06; H138 3.30 9.81 17.20; H139 2.12 9.21 16.04; C140 2.89 2.99 16.74; N141 3.35 3.89 17.77; C142 4.26 3.17 18.66; H143 2.21 3.51 16.07; H144 2.38 2.10 17.16; H145 3.73 2.62 16.13; H146 3.73 2.36 19.18; H147 4.69 3.84 19.40; H148 5.09 2.71 18.10; C149 3.68 7.09 20.51; N150 3.11 5.97 19.78; C151 2.59 4.99 20.71; H152 3.99 7.88 19.83; H153 4.56 6.77 21.09; H154 2.95 7.50 21.22; H155 1.78 5.42 21.31; H156 2.20 4.12 20.18; H157 3.37 4.65 21.41; C158 0.28 4.30 18.09; N159 0.99 5.42 17.50; C160 0.08 6.22 16.73; H161 0.97 3.56 18.50; H162 -0.38 4.64 18.91; H163 -0.38 3.80 17.36; H164 -0.33 5.64 15.88; H165 -0.79 6.56 17.34; H166 0.57 7.10 16.33", "the surface after the step": "Cu81 3.08 7.25 13.93; Cu89 3.14 4.65 14.00; O97 3.22 5.98 15.27; Ta121 2.77 5.78 17.16; C131 1.42 8.24 18.23; N132 2.20 7.76 17.11; C133 2.71 8.89 16.37; H134 2.01 8.89 18.89; H135 1.05 7.41 18.84; H136 0.56 8.82 17.87; H137 3.49 8.59 15.67; H138 3.16 9.64 17.05; H139 1.90 9.41 15.83; C140 3.26 2.83 16.63; N141 3.72 3.98 17.37; C142 4.98 3.65 18.01; H143 2.31 3.03 16.12; H144 3.10 1.95 17.28; H145 3.98 2.54 15.85; H146 4.83 2.92 18.82; H147 5.44 4.54 18.43; H148 5.67 3.21 17.28; C149 4.53 7.46 19.05; N150 3.73 6.27 18.87; C151 3.68 5.49 20.08; H152 4.52 8.09 18.16; H153 5.58 7.20 19.27; H154 4.18 8.06 19.90; H155 3.19 6.06 20.89; H156 3.12 4.57 19.93; H157 4.69 5.22 20.44; C158 0.65 3.91 18.39; N159 0.96 5.02 17.50; C160 -0.27 5.67 17.08; H161 1.56 3.38 18.66; H162 0.17 4.26 19.31; H163 -0.04 3.20 17.91; H164 -0.92 4.95 16.55; H165 -0.84 6.06 17.94; H166 -0.05 6.51 16.41"}}, {"sort": "scission of its Ta–NMe₂ bond", "equation": "Ta(NMe₂)₅ → Ta(NMe₂)₄* + NMe₂*, with further changes of bonds", "reacting_bonds": {"where_the_path's_search_began": "with the molecule's Ta brought to an OH bonded to two Cu, and its N to a Cu atom bonded to two O, across the bond between those", "bonds_to_form": ["Ta121–O102", "N159–Cu86"], "bonds_to_break": ["Ta121–N159"], "bonds_free_to_break_or_stay": ["O102–Cu86"]}, "outcome": "One saddle was found on the path. The product has a lower form, which a learned potential found and DFT relaxed, and the way to it wasn't calculated. The reaction energy is that form's.", "doubts": ["Some of these results are doubtful; see the notes after them."], "values": [{"quantity": "barrier, from the bound molecule to the highest saddle", "eV": {"r²SCAN+rVV10": 0.62, "HSE06-D3(BJ)": 0.67, "optB88-vdW": 0.59, "rev-vdW-DF2": 0.6}, "agreement": "The slab's 4 methods with dispersion span 0.08 eV, or 13% of r²SCAN+rVV10's value."}, {"quantity": "energy of the highest saddle, from the reactants apart", "eV": {"r²SCAN+rVV10": -0.61, "HSE06-D3(BJ)": -0.64, "optB88-vdW": -0.63, "rev-vdW-DF2": -0.24}, "agreement": "The slab's 4 methods with dispersion agree on the sign, and span 0.40 eV, or 66% of r²SCAN+rVV10's value."}, {"quantity": "reaction energy with all the products on the surface, from the reactants apart", "eV": {"r²SCAN+rVV10": -2.03, "HSE06-D3(BJ)": -2.14, "optB88-vdW": -2.02, "rev-vdW-DF2": -1.64}, "agreement": "The slab's 4 methods with dispersion agree on the sign, and span 0.50 eV, or 25% of r²SCAN+rVV10's value."}], "states": [{"state": "the saddle", "is": "a saddle", "energy_eV": -0.61, "lengths_Å": {"Ta121–O102": 2.05, "N159–Cu86": 1.87, "Ta121–N159": 3.3, "O102–Cu86": 3.05}, "angles_deg": {"N159–Ta121–O102": 58, "Cu86–O102–Ta121": 121, "Ta121–N159–Cu86": 117, "O102–Cu86–N159": 65}, "imaginary_wavenumber_per_cm": 28, "bonded_neighbours_Å": {"Cu86": "O75 1.85, N159 1.87, Cu96 2.47", "O102": "H118 0.99, Cu94 1.84, Ta121 2.05", "Ta121": "N123 1.96, N150 2.01, N132 2.02, N141 2.07, O102 2.05", "N159": "C158 1.46, C160 1.46, Cu86 1.87"}, "bader_charges_e": {"Cu86": 0.53, "O102": -1.25, "Ta121": 2.69, "N159": -1.12, "sum over the atoms from the gas": 0.12}, "gap_eV": {"r²SCAN+rVV10": 1.14, "HSE06-D3(BJ)": 2.36}, "dipole_e_Å": 0.29, "other_bonds_since_the_reactants": "Cu86–Cu96 formed"}, {"state": "the settled product", "bonded_neighbours_Å": {"Cu86": "O75 1.83, N159 1.90", "O102": "Cu94 1.81, Ta121 1.85", "Ta121": "O102 1.85, N132 2.04, N141 2.04, N150 2.05, N123 2.09", "N159": "H118 1.03, C158 1.48, C160 1.49, Cu86 1.90"}, "bader_charges_e": {"Cu86": 0.56, "O102": -1.19, "Ta121": 2.7, "N159": -1.07}, "gap_eV": {"r²SCAN+rVV10": 1.13, "HSE06-D3(BJ)": 2.37}, "dipole_e_Å": 0.25}], "notes_on_the_results": {"doubts": ["By the path's end, H118–N159 formed, and O102–H118 parted too. The energies include that.", "At the saddle none of the step's own bonds is clearly forming or breaking: each is either well beyond a bond's length or little changed by the unstable mode, in which H118 moves most. So it's either a very loose saddle or that of another motion on the way, such as a group's turning. Values that rest on it are this path's, and a better path may lie lower."]}}], "rates": {"about": "Rates are by transition-state theory, from each named method's energies on r²SCAN+rVV10's structures, with a value for each temperature. The spread is the range of the methods' logarithms. rev-vdW-DF2 and optB88-vdW are close kin, so their agreement shows little. Gases are ideal, with their translation, rigid rotation, symmetry number and spin. Calculated vibrations are r²SCAN+rVV10's harmonic ones, of the whole molecule and of the surface's light atoms that it engages. A small imaginary one counts as real, and any under 50 cm⁻¹ is raised to that. Estimated vibrations come from a rule of ours, which turns a gas's rigid motions into soft vibrations and is fitted to calculated ones, so their prefactors are only typical ones. On 919 calculated states, most of them outside that fit, it misses the free energy's thermal part by 12% on average (about 13-fold in a rate at 280 °C), and by far more with bulky ligands, so it's shifted to match a like calculated state where there is one. Every site is taken to cover 0.2 nm², to match the calculated one, to ignore its neighbours and to trap each molecule that strikes it while it's empty. Desorption follows from that by detailed balance. “At once” marks a constant over kT/h, about 10¹³ s⁻¹, where this theory fails and no spread is given. A reaction's rate is how fast an unreacted site is converted for good, if that were its only reaction. A product can fall back until its by-product leaves, or until a further step uses it up, which is assumed to take a second. Only the time that a site spends unreacted is counted, so a rate can exceed that step's. The rate includes the wait for a molecule, so it can't exceed the collisions, and methods that all reach that limit may still differ on the barrier. Tunnelling, other conformers and a weakly bound molecule's free gliding are left out, so the spread isn't the whole error. These are single steps on an ideal face, and not rates of growth.", "celsius": [150, 250, 350, 450], "gas_pressure_Pa": 10, "log10_collisions_with_a_site_per_second": [4.1, 4.1, 4.0, 4.0], "the_whole_molecule": {"vibrations": "calculated", "entropy_of_adsorption_J_per_mol_K_at_250_C_and_1_bar": -211, "desorption": {"log10_prefactor_per_second_at_250_C": 18.8, "arrhenius_activation_energy_eV_at_250_C": {"r²SCAN+rVV10": 1.15, "rev-vdW-DF2": 0.77, "optB88-vdW": 1.14, "HSE06-D3(BJ)": 1.23}, "log10_rate_constant_per_second": {"r²SCAN+rVV10": [5.1, 7.8, 9.5, 10.8], "rev-vdW-DF2": [9.7, 11.5, 12.6, "at once"], "optB88-vdW": [5.2, 7.9, 9.6, 10.8], "HSE06-D3(BJ)": [4.2, 7.0, 8.9, 10.2], "spread": [5.5, 4.5, 3.7, null]}}, "log10_share_of_sites_taken_if_it_did_not_react": {"r²SCAN+rVV10": [-1.1, -3.7, -5.5, -6.8], "rev-vdW-DF2": [-5.6, -7.4, -8.6, -9.5], "optB88-vdW": [-1.2, -3.8, -5.6, -6.9], "HSE06-D3(BJ)": [-0.3, -2.9, -4.8, -6.2], "spread": [5.3, 4.5, 3.8, 3.3]}}, "reactions": [{"equation": "O–H* + Ta(NMe₂)₅ → O–Ta(NMe₂)₄* + HNMe₂", "vibrations": "calculated", "over_its_transition_state_from_the_bound_molecule": {"log10_prefactor_per_second_at_250_C": 11.1, "arrhenius_activation_energy_eV_at_250_C": {"r²SCAN+rVV10": 0.2, "rev-vdW-DF2": 0.27, "optB88-vdW": 0.28, "HSE06-D3(BJ)": 0.29}, "log10_rate_constant_per_second": {"r²SCAN+rVV10": [8.7, 9.2, 9.5, 9.7], "rev-vdW-DF2": [7.8, 8.4, 8.9, 9.2], "optB88-vdW": [7.7, 8.4, 8.8, 9.1], "HSE06-D3(BJ)": [7.6, 8.3, 8.7, 9.1], "spread": [1.1, 0.9, 0.8, 0.6]}}, "log10_reverse_rate_constant_per_second": {"r²SCAN+rVV10": [1.1, 3.4, 5.0, 6.1], "rev-vdW-DF2": [2.2, 4.3, 5.7, 6.8], "optB88-vdW": [1.6, 3.8, 5.3, 6.4], "HSE06-D3(BJ)": [1.4, 3.7, 5.2, 6.3], "spread": [1.1, 0.9, 0.7, 0.7]}, "desorption_of_its_by_product": {"log10_prefactor_per_second_at_250_C": 18.9, "arrhenius_activation_energy_eV_at_250_C": {"r²SCAN+rVV10": 0.79, "rev-vdW-DF2": 0.62, "optB88-vdW": 0.78, "HSE06-D3(BJ)": 0.64}, "log10_rate_constant_per_second": {"r²SCAN+rVV10": [9.5, 11.3, 12.5, "at once"], "rev-vdW-DF2": [11.5, 12.9, "at once", "at once"], "optB88-vdW": [9.7, 11.4, 12.6, "at once"], "HSE06-D3(BJ)": [11.2, 12.7, "at once", "at once"], "spread": [2.0, 1.6, null, null]}}, "log10_chance_that_a_colliding_molecule_reacts_before_it_leaves": {"r²SCAN+rVV10": [0.0, 0.0, -0.3, -1.1], "rev-vdW-DF2": [-1.9, -3.0, -3.8, -4.3], "optB88-vdW": [0.0, -0.1, -0.9, -1.7], "HSE06-D3(BJ)": [0.0, 0.0, -0.4, -1.2], "spread": [1.9, 3.0, 3.5, 3.2]}, "log10_rate_per_site_per_second_if_it_were_the_only_reaction": {"r²SCAN+rVV10": [4.1, 4.0, 3.7, 2.9], "rev-vdW-DF2": [2.2, 1.0, 0.2, -0.3], "optB88-vdW": [4.1, 3.9, 3.2, 2.3], "HSE06-D3(BJ)": [4.1, 4.0, 3.6, 2.8], "spread": [1.9, 3.0, 3.5, 3.2]}}, {"equation": "Ta(NMe₂)₅ → Ta(NMe₂)₄* + NMe₂*, with further changes of bonds", "note": "By r²SCAN+rVV10 at 350 °C its product mostly falls back, so its rate rests on the assumed further step, and would be higher if that is quicker.", "vibrations": "calculated and estimated", "over_its_transition_state_from_the_bound_molecule": {"log10_prefactor_per_second_at_250_C": 11.1, "log10_rate_constant_per_second": {"r²SCAN+rVV10": [3.9, 5.3, 6.2, 6.9], "rev-vdW-DF2": [4.1, 5.4, 6.3, 7.0], "optB88-vdW": [4.2, 5.5, 6.4, 7.0], "HSE06-D3(BJ)": [3.3, 4.7, 5.8, 6.5], "spread": [0.9, 0.8, 0.6, 0.5]}}, "log10_rate_per_site_per_second_if_it_were_the_only_reaction": {"r²SCAN+rVV10": [2.8, 1.5, -0.6, -2.9], "rev-vdW-DF2": [-1.5, -2.1, -3.8, -5.6], "optB88-vdW": [3.0, 1.6, -0.7, -2.9], "HSE06-D3(BJ)": [2.9, 1.8, 0.2, -2.1], "spread": [4.5, 3.9, 4.0, 3.5]}}]}, "run_times": ["placing of the adsorbate's starts, by geometry alone: 13 s on 4 vCPUs (Intel Xeon).", "relaxations with a learned potential, and not DFT, 2 runs (166 atoms): 1 to 49 s each on one shared H100.", "anneals by molecular dynamics, and relaxations with a learned potential, and not DFT, 3 runs (156 to 166 atoms): 35 to 62 s each on one shared H100.", "search for poses with the learned potential PET-MAD-S 1.6.0 and D3 (166 atoms): 2,823 s on 16 vCPUs (AMD EPYC).", "r²SCAN+rVV10 relaxation, with the learned potential PET-MAD choosing the steps, 13 runs (120 to 166 atoms): 53 to 457 s each on 16 vCPUs (AMD EPYC, Intel Xeon).", "r²SCAN+rVV10 single point, with a search for lower electronic states, 14 runs (120 to 166 atoms): 114 to 495 s each on 16 vCPUs (AMD EPYC, Intel Xeon).", "r²SCAN+rVV10 relaxation of a molecule in the DFT code, with the learned potential PET-MAD choosing the steps (46 atoms): 51 s on 16 vCPUs (AMD EPYC).", "r²SCAN+rVV10 single point of a molecule in the DFT code, with a search for lower electronic states (46 atoms): 72 s on 16 vCPUs (Intel Xeon).", "search for the step's paths with the learned potential PET-MAD and D3(BJ), 2 runs (166 atoms): 5,805 to 8,969 s each on 32 vCPUs (Intel Xeon).", "first guesses at the step's saddles with the learned potential PET-MAD and D3(BJ), 2 runs (166 atoms): 653 to 758 s each on 16 vCPUs (Intel Xeon).", "searches for saddles and their ends with a learned potential, and not DFT, 6 runs (166 atoms): 14 to 525 s each on one shared H100.", "turning groups about their bonds, with no energies, 2 runs: 3 to 4 s each on 4 vCPUs (AMD EPYC).", "checks of the proposed structures with the learned potential PET-MAD and D3(BJ), 2 runs (166 atoms): 281 to 602 s each on 8 vCPUs (AMD EPYC, Intel Xeon).", "r²SCAN+rVV10 search for saddles and their ends in the DFT code, with the learned potential PET-MAD choosing the steps, 2 runs (166 atoms): 1,295 to 5,266 s each on 32 vCPUs (AMD EPYC, Intel Xeon).", "r²SCAN+rVV10 relaxation of a molecule in the DFT code, with the learned potential PET-MAD choosing the steps (10 atoms): 23 s on 8 vCPUs (AMD EPYC).", "r²SCAN+rVV10 single point of a molecule in the DFT code, with a search for lower electronic states (10 atoms): 318 s on 8 vCPUs (Intel Xeon).", "rev-vdW-DF2 single point, with a search for lower electronic states, 4 runs (120 to 166 atoms): 57 to 112 s each on 16 vCPUs (AMD EPYC).", "optB88-vdW single point, with a search for lower electronic states, 4 runs (120 to 166 atoms): 74 to 367 s each on 16 vCPUs (AMD EPYC, Intel Xeon).", "HSE06-D3(BJ) single point, with a search for lower electronic states, 3 runs (156 to 166 atoms): 788 to 892 s each on 16 vCPUs (AMD EPYC).", "rev-vdW-DF2 single point of a molecule in the DFT code, with a search for lower electronic states (46 atoms): 85 s on 16 vCPUs (Intel Xeon).", "optB88-vdW single point of a molecule in the DFT code, with a search for lower electronic states (46 atoms): 144 s on 16 vCPUs (Intel Xeon).", "HSE06-D3(BJ) single point of a molecule in the DFT code, with a search for lower electronic states (46 atoms): 115 s on 16 vCPUs (Intel Xeon).", "rev-vdW-DF2 single point of a molecule in the DFT code, with a search for lower electronic states (10 atoms): 15 s on 8 vCPUs (AMD EPYC).", "optB88-vdW single point of a molecule in the DFT code, with a search for lower electronic states (10 atoms): 15 s on 8 vCPUs (AMD EPYC).", "HSE06-D3(BJ) single point of a molecule in the DFT code, with a search for lower electronic states (10 atoms): 18 s on 8 vCPUs (AMD EPYC).", "HSE06-D3(BJ) single point, with a search for lower electronic states (120 atoms): 23 s on one H200.", "rev-vdW-DF2 single points on 4 structures in the DFT code, with a search for lower electronic states (166 atoms): 1,066 s on 16 vCPUs (Intel Xeon).", "optB88-vdW single points on 4 structures in the DFT code, with a search for lower electronic states (166 atoms): 817 s on 16 vCPUs (Intel Xeon).", "HSE06-D3(BJ) single points on 4 structures in the DFT code, with a search for lower electronic states (166 atoms): 3,747 s on 16 vCPUs (AMD EPYC).", "rev-vdW-DF2 single points on 3 structures in the DFT code, with a search for lower electronic states (166 atoms): 316 s on 16 vCPUs (AMD EPYC).", "optB88-vdW single points on 3 structures in the DFT code, with a search for lower electronic states (166 atoms): 307 s on 16 vCPUs (AMD EPYC).", "HSE06-D3(BJ) single points on 3 structures in the DFT code, with a search for lower electronic states (166 atoms): 2,504 s on 16 vCPUs (AMD EPYC).", "r²SCAN+rVV10 force constants by finite differences in the DFT code, 26 runs (46 to 166 atoms): 225 to 3,647 s each on 16 vCPUs (AMD EPYC, Intel Xeon).", "r²SCAN+rVV10 force constants by finite differences in the DFT code (10 atoms): 618 s on 8 vCPUs (Intel Xeon)."]}